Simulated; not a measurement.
{"formula": "MoTe2", "space_group": "P-6m2", "property": "point defect", "of": {"defect": "W on Mo's site", "site": ["Mo", "2h", "1/3", "2/3", 0.3222]}, "method": {"name": "HSE06 supercell at one k-point, with the atoms held where r²SCAN+rVV10 left them after a search in PBEsol, and corrected for its size", "program": "VASP 6.6.1, with our DFT code for the band gap and the permittivities, and pydefect 0.10.1 for the correction", "known_error": "This sort of defect wasn't checked systematically, but donors' levels deeper than 0.1 eV were 0.3 eV from measured ones on average, and anion vacancies' 0.5 eV."}, "notes": ["Only the nearest neighbours are listed, so longer bonds may be left out.", "The remaining notes are on the crystal's structure and ground state.", "Without spin–orbit coupling, a narrow gap in r²SCAN+rVV10 of a compound of Sb, Te, Hg or Tl can be too wide as well as too narrow."], "caution": "Some of these results are doubtful; see the notes after them.", "values": {"host_band_gap_eV": 1.28, "stable_charges": [0], "further_charges_may_be_stable": true, "transition_levels": []}, "structure": {"cell": {"a": 3.54, "c": 22.015}, "sites": [["Mo", "1a", 0, 0, 0], ["Mo", "2h", "1/3", "2/3", 0.3222], ["Te", "2g", 0, 0, 0.2406], ["Te", "2g", 0, 0, 0.4037], ["Te", "2h", "1/3", "2/3", 0.0815]], "relaxed_in": "r²SCAN+rVV10", "starting_structure": "a calculated one from the Alexandria database"}, "ground_state": {"method": "r²SCAN+rVV10", "program": "our DFT code", "energy_above_hull_meV_per_atom": 11, "magnetic_order": "none"}, "notes_on_the_results": {"notes": ["Charges from +2 to 0 were calculated, in a supercell of 81 atoms whose images lie 10.6 Å apart. There, at one mean-value k-point, away from Γ, VASP relaxed nine defect structures with PBEsol, and then, with r²SCAN+rVV10, the best at each charge that the defect held. A relaxation stops, often at its first step in the second functional, once it is predicted to gain under 4 meV more in the first or 8 meV in the second, and that gain is counted. One that runs out of steps may have up to 50 meV left. The size correction (after Kumagai and Oba) uses a static permittivity of 7.2 to 19.6 by axis. Of two sites it is on the one that is lowest at a charge of +2, by 0.18 eV in PBEsol. Its other charges were started only there, and on another site its levels may differ.", "VASP then ran HSE06 on one of the defect's structures and on the perfect cell, with the atoms held. Those are the states that were stable in r²SCAN or might become so, and the hybrid hasn't tested any other charge. The valence-band top is the perfect cell's highest level, moved by r²SCAN's step from its k-point to the true top, and the gap of 1.3 eV is HSE06's by our DFT code. These values leave out spin–orbit coupling, which narrows the ground state's gap by 0.02 eV.", "The defect is neutral at every Fermi level, with no level found in the gap. No positive state was found to be stable in the gap. No negative state was found to be stable in the gap.", "Counting from the valence-band top, the study from r²SCAN+rVV10's energies, in the same gap, has no level in the gap.", "At a charge of 0, it has 6 Te at 2.72 Å, where Mo had 6 Te at 2.72 Å.", "Where W has a partly filled d or f shell, its levels are less sure, since its structures and spins are r²SCAN's, and a hybrid too can misplace such a shell. No run was made at a negative charge, since the search stops where PBEsol shows no level of the defect's own for more electrons, so such a state isn't ruled out.", "The remaining notes are on the crystal's structure and ground state.", "The crystal lies 11 meV per atom above another structure of this formula, a measured one (COD 9009147) in space group P6_3/mmc."]}, "run_times": {"this_property": ["Our DFT code, r²SCAN single point, 2 runs (9 atoms): 6 s (49 k-points) and 12 s (242 k-points) on 4 vCPUs (AMD EPYC).", "Our DFT code, r²SCAN single point with band energies, 3 runs (9 atoms): from 11 s (128 k-points, bands at 4 k-points) to 22 s (162 k-points, bands at 75 k-points) on 4 vCPUs (AMD EPYC), summing to 47 s.", "Our DFT code, HSE06 single point with band energies (9 atoms, 128 k-points, bands at 3 k-points): 1.9 min on 16 vCPUs (AMD EPYC).", "Our DFT code, HSE06 single point (9 atoms, 128 k-points): 57 s on 16 vCPUs (AMD EPYC).", "Our DFT code, r²SCAN DFPT Γ-point phonons, permittivity and Born charges with their ground state (9 atoms, 162 k-points, further k-points of its own for the field's response): 67 s on 16 vCPUs (AMD EPYC).", "pydefect, finite-size charge corrections, 4 runs: 2 to 4 s each on 4 vCPUs, summing to 12 s.", "Its runs, timed or not, include those on the perfect crystal, and the semilocal search for the defect's structures."]}}